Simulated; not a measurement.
{"formula": "SrZn2Si2", "space_group": "I4/mmm", "property": "optical response and colour of a metal", "method": {"name": "r²SCAN", "program": "dft", "known_error": "In our tests on 21 metals, its reflectance near 633 nm missed the measured one by 4 percentage points in the median, but by 19 to 28 in copper, TiN and AuAl₂, and in an earlier test by 38 in VN."}, "notes": ["The spectrum is that of independent particles, without local fields or spin–orbit coupling. The free electrons' damping isn't calculated, but taken as 0.1 eV. The transitions between bands are smeared by 0.1 eV, and their lifetimes, which would smooth peaks and dips, are left out.", "A reflectance is a flat surface's at normal incidence, and the colour is that of its mirror reflection in daylight. They and ε are means over polarisations. The film is free-standing and has that mean ε, and the sunlight is AM1.5G. The sphere is far smaller than the wavelength, and a value for a range is a mean over photon energy.", "The lowest plasmon is taken as the first energy at which ε₁ rises through zero with an ε₂ under 2, or under 5 if that zero is sharp. The strongest peak of energy loss can lie far higher. Over 8 eV ε₁ often grazes zero, so the plasmon can be many eV wide, and another zero could have counted. Its energy hasn't been tested against measurement."], "caution": "The crystal's structure or ground state is in some doubt; see the notes after the results.", "structure": {"cell": {"a": 4.327, "c": 10.152}, "sites": [["Sr", "2a", 0, 0, 0], ["Zn", "4d", 0, 0.5, 0.25], ["Si", "4e", 0, 0, 0.3821]], "relaxed_in": "r²SCAN", "starting_structure": "a calculated one from the Alexandria database"}, "values": {"unscreened_plasma_energy_of_free_electrons_eV": 4.11, "least_unscreened_plasma_energy_over_polarisations_eV": 3.33, "polarisation_of_plasmon_and_onset": "across c", "lowest_plasmon_eV": 13.82, "interband_onset_eV": null, "reflectance_percent": {"450 nm": 53, "550 nm": 49, "633 nm": 52, "650 nm": 52}, "permittivity_at_633_nm": {"ε1": 11, "ε2": 24}, "interband_ε2": {"0.5 eV": 8.8, "0.75 eV": 6.0, "1 eV": 6.8, "1.25 eV": 8.8, "1.5 eV": 13, "2 eV": 23, "3 eV": 23, "5 eV": 7.2}, "colour_CIELAB": {"L*": 76, "a*": 2, "b*": -3, "C*": 4}, "sunlight_absorbed_by_an_opaque_piece_percent": 50, "daylight_through_a_10_nm_film_percent": 20, "width_of_hyperbolic_range_eV": 0.0, "absorption_of_a_small_sphere_in_water_um2_per_um3": {"400 to 700 nm": 9.4, "700 to 1350 nm": 5.0}, "mean_interband_ε2_from_800_to_2500_nm": 8.2}, "ground_state": {"method": "r²SCAN", "program": "dft", "energy_above_hull_meV_per_atom": 0, "magnetic_order": "none"}, "notes_on_the_results": {"notes": ["The free electrons' plasma energy is 4.11 eV (4.5 across c and 3.3 along c). The plasmon is given for light polarised across c, where the crystal conducts best. That polarisation's ε₁ first rises through zero at 1.02 eV, but with an ε₂ of 9.4 that is too damped to count as a plasmon. The lowest zero that is sharp, or has little loss, is the plasmon at 13.82 eV.", "Up to 8 eV, the mean ε₂ of the transitions between bands has local peaks of 24 at 2.0 eV and 24 at 2.9 eV. For light polarised across c, the ε₂ of the transitions between bands is already over 1 at 0.3 eV, the lowest energy that is looked at, so no onset is given. A clear window, in which it stays under 1 just above the plasmon, is looked for only where the plasmon lies under 5 eV.", "At 633 nm, depending on the polarisation, it reflects 49% across c and 57% along c, a contrast of 8 points.", "Between 0.5 and 5 eV, a small sphere of it in water absorbs with its most prominent peak at 0.97 eV, where its cross-section for each volume is 7.8 μm² per μm³ and ε is −2.1 + 9.5i for the polarisation that absorbs most. By 5 eV that cross-section has risen further, to 67. The sphere's plasmon needs ε₁ near −3.5 and a small ε₂.", "From 0.73 eV to 1.01 eV, ε₁ is negative for one polarisation and positive for another. But to count as hyperbolic it has to be larger in size than ε₂ in both, and no such range is 0.05 eV wide. Within that stretch it comes nearest at 0.83 eV, where ε is −10 + 10i across c and 6.7 + 6.5i along c.", "The remaining notes are on the crystal's structure and ground state.", "Learned potentials relaxed some other structures of this formula and put them higher, and DFT didn't calculate them, so one may still be lower."]}, "run_times": {"this_property": ["r²SCAN single point with independent-particle optics (5 atoms, 600 k-points, 34 empty bands, k·p interpolation between the k-points): 2.1 min on 4 vCPUs (AMD EPYC)."]}}